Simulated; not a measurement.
{"formula": "CaAu2In5", "space_group": "Immm", "property": "electric field gradients and quadrupole couplings", "method": {"name": "r²SCAN", "program": "dft", "known_error": "These runs use's own PAW data, which differ from the ground state's."}, "notes": ["The gradients are for atoms at rest. Vzz is the tensor's principal value of largest size. A coupling is the size of eQVzz/h, for the isotope's tabulated quadrupole moment Q (Stone, IAEA, INDC(NDS)-0833, 2021). A site's number counts its element's sites in the structure's order.", "Spin–orbit coupling is left out, which can move the gradients at and beside Au and In. In our tests it moved some heavy elements' by next to nothing, and Bi's in Bi₂Se₃ by over half.", "At Ca, In1 and In2, a coarser mesh of k-points may change the gradient by up to a quarter, or by 0.04 × 10²¹ V/m² where it is small."], "values": {"sites": {"Ca": {"Vzz_1e21_V_per_m2": 3.24, "asymmetry": 0.02, "isotope": "43Ca", "quadrupole_coupling_size_MHz": 3.19, "highest_NQR_line_MHz": 0.684}, "Au": {"Vzz_1e21_V_per_m2": -9.83, "asymmetry": 0.52, "Vzz_axis": "along b", "isotope": "197Au", "quadrupole_coupling_size_MHz": 130, "highest_NQR_line_MHz": 67.9}, "In1": {"Vzz_1e21_V_per_m2": -5.5, "asymmetry": 0.06, "isotope": "115In", "quadrupole_coupling_size_MHz": 103, "highest_NQR_line_MHz": 17.1}, "In2": {"Vzz_1e21_V_per_m2": -8.14, "asymmetry": 0.06, "isotope": "115In", "quadrupole_coupling_size_MHz": 152, "highest_NQR_line_MHz": 25.3}}}, "structure": {"cell": {"a": 4.34, "b": 8.382, "c": 10.566}, "sites": [["Ca", "2a", 0, 0, 0], ["Au", "4j", 0.5, 0, 0.2276], ["In", "2d", 0.5, 0, 0.5], ["In", "8l", 0, 0.19, 0.3519]], "relaxed_in": "r²SCAN", "starting_structure": "a guess, made by putting other elements into a known structure and scaling its cell"}, "ground_state": {"method": "r²SCAN", "program": "dft", "energy_above_hull_meV_per_atom": 70, "magnetic_order": "none"}, "notes_on_the_results": {"notes": ["By Löwdin's projections in the DFT code, Au's d orbitals hold 9.63 electrons, and dxy + dx²−y² − (dxz + dyz)/2 − dz² is +0.04, with z along the axis of Vzz. These counts move charge from anions to cations, so they compare only between sites with like neighbours, and to about 0.03 electron. A positive imbalance makes Vzz more positive, but uneven p orbitals, which aren't counted, often outweigh it.", "The gradient at Au is less sure than the known error says. Those of linear gold(I) were 11 to 38% too small, and those of square-planar gold(III) up to 1.9 mm/s off, most of all where the measured one is near zero."]}, "run_times": {"this_property": ["r²SCAN single point with electric field gradients (8 atoms, 2,160 k-points): 50 s on 4 vCPUs (Intel Xeon).", "r²SCAN single point with electric field gradients on a coarser k-mesh as a check (8 atoms, 1,080 k-points): 53 s on 4 vCPUs (Intel Xeon).", "r²SCAN single point (8 atoms, 540 k-points): 38 s on 4 vCPUs (AMD EPYC).", "Together these used 9.4 vCPU-minutes."]}}